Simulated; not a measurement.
{"formula": "BaGeN2", "space_group": "I-42d", "property": "electric field gradients and quadrupole couplings", "method": {"name": "r²SCAN", "program": "dft", "known_error": "In our tests on 74 crystals, 83 quadrupole couplings of various elements lay typically 10% from the measured ones, and within 25% four times in five, though small ones can be far off."}, "notes": ["The gradients are for atoms at rest. Vzz is the tensor's principal value of largest size. A coupling is the size of eQVzz/h, for the isotope's tabulated quadrupole moment Q (Stone, IAEA, INDC(NDS)-0833, 2021).", "The remaining notes are on the crystal's structure and ground state.", "The gap in r²SCAN is typically 20 to 30% too narrow, by our tests."], "caution": "The crystal's structure or ground state is in some doubt; see the notes after the results.", "structure": {"cell": {"a": 5.818, "c": 7.453}, "sites": [["Ba", "4a", 0, 0, 0], ["Ge", "4b", 0, 0, 0.5], ["N", "8d", 0.3721, 0.25, 0.125]], "relaxed_in": "r²SCAN", "starting_structure": "a calculated one from the Alexandria database"}, "values": {"sites": {"Ba": {"Vzz_1e21_V_per_m2": 9.05, "asymmetry": 0.0, "isotope": "137Ba", "quadrupole_coupling_size_MHz": 51.7, "highest_NQR_line_MHz": 25.8}, "Ge": {"Vzz_1e21_V_per_m2": 3.47, "asymmetry": 0.0, "isotope": "73Ge", "quadrupole_coupling_size_MHz": 16.4, "highest_NQR_line_MHz": 2.74}, "N": {"Vzz_1e21_V_per_m2": 5.12, "asymmetry": 0.09, "Vzz_axis": "at 24° to its shortest bond (to Ge)", "isotope": "14N", "quadrupole_coupling_size_MHz": 2.53, "highest_NQR_line_MHz": 1.96}}}, "ground_state": {"method": "r²SCAN", "program": "dft", "energy_above_hull_meV_per_atom": 60, "magnetic_order": "none"}, "notes_on_the_results": {"notes": ["Among the atoms of N, Vzz lies along 4 different directions.", "By Löwdin's projections, N's p orbital along the axis of Vzz holds 1.28 electrons, and the two across it 1.53 each on average. These counts move charge from anions to cations, so they compare only between sites with like neighbours, and to about 0.03 electron. In our tests such counts followed large changes of a gradient, but not always those of about 10%.", "The remaining notes are on the crystal's structure and ground state.", "The crystal lies 60 meV per atom above another structure of this formula, one built by analogy with a form of BaSiN₂, in space group Cmce."]}, "run_times": {"this_property": ["r²SCAN single point with electric field gradients (8 atoms, 7×7×7 k-mesh): 5 s on 4 vCPUs (AMD EPYC).", "r²SCAN single point (8 atoms, 7×7×7 k-mesh): 8 s on 4 vCPUs (AMD EPYC).", "Together these used 52 vCPU-seconds."]}}